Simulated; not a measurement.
{"formula": "BaCa2SbAs", "space_group": "P4mm", "property": "relaxed structure and formation energy", "method": {"name": "r²SCAN+rVV10", "program": "dft", "known_error": "On compounds with a large volume per atom in our tests, it missed measured formation enthalpies by 0.06 eV per atom and volumes by 1.7% on average."}, "notes": ["A learned potential took the relaxation's first steps, and DFT finished it. No distortion of lower symmetry was looked for, except any that an order of spins or orbitals brings, so the crystal may be unstable against one.", "The values with spin–orbit coupling rest on a further run, with no atom moved. All the others leave it out.", "The hull is built from a list of measured and predicted phases of these elements, in the same method. Most of those were relaxed by a learned potential and then loosely by DFT, which in a few left the potential's cell as it was.", "The formation energy is relative to bcc Ba, fcc Ca, rhombohedral Sb and grey As.", "Our list of phases has no other structure of this formula, so none was compared.", "The gap in r²SCAN+rVV10 is typically 20 to 30% too narrow, by our tests."], "structure": {"cell": {"a": 5.236, "c": 7.182}, "sites": [["Ba", "1a", 0, 0, 0], ["Ca", "2c", 0.5, 0, 0.4251], ["Sb", "1b", 0.5, 0.5, 0.1577], ["As", "1a", 0, 0, 0.5668]], "relaxed_in": "r²SCAN+rVV10", "before_relaxation": {"source": "a calculated one from the Alexandria database", "space_group": "P4mm", "cell": {"a": 5.263, "c": 7.319}, "sites": [["Ba", "1a", 0, 0, 0], ["Ca", "2c", 0.5, 0, 0.4245], ["Sb", "1b", 0.5, 0.5, 0.1593], ["As", "1a", 0, 0, 0.5694]]}}, "values": {"formation_energy_eV_per_atom": -1.228, "energy_above_hull_meV_per_atom": 120, "cohesive_energy_eV_per_atom": 3.73, "band_gap_eV": 1.86, "gap_is_direct": false, "least_direct_gap_eV": 2.08, "density_g_per_cm3": 3.49, "volume_Å3_per_atom": 39.39, "magnetic_order": "none", "formation_energy_with_spin_orbit_eV_per_atom": -1.228, "band_gap_with_spin_orbit_eV": 1.82, "least_direct_gap_with_spin_orbit_eV": 1.93, "dimensions_of_bonding": 3, "is_polar": true, "nearest_neighbours_Å": {"Ca–As": 2.81, "Ba–As": 3.11, "Ca–Sb": 3.25}, "neighbours": {"Ba": "1 As at 3.11 Å and 4 Sb at 3.87 Å [1 more As at 4.07 Å]", "Ca": "2 As at 2.81 Å (138° apart) and 2 Sb at 3.25 Å", "Sb": "4 Ca at 3.25 Å and 4 Ba at 3.87 Å", "As": "4 Ca at 2.81 Å and 1 Ba at 3.11 Å [AsCa₄Ba square pyramid]"}, "shortest_distances_of_other_pairs_Å": {"Ca–Ca": 3.7}, "lowest_mixture_of_other_formulas": [{"formula": "BaCa2As2", "space_group": "P-3m1", "share_of_atoms": 0.5, "formation_energy_eV_per_atom": -1.415, "structure_is_by_analogy": true}, {"formula": "BaCa2Sb2", "space_group": "P-3m1", "share_of_atoms": 0.5, "formation_energy_eV_per_atom": -1.281, "structure_is_by_analogy": true}], "energy_above_that_mixture_meV_per_atom": 120}, "notes_on_the_results": {"notes": ["No moments survive from a start with parallel spins.", "The band gap is indirect, from R to Γ. The least direct gap lies at Γ."]}, "run_times": {"relaxation_and_ground_state": ["The learned potential PET-MAD, first guess at the structure, which DFT may not use (5 atoms): 11 s on 4 vCPUs (AMD EPYC).", "r²SCAN+rVV10 single point, 2 runs (5 atoms): 14 s (75 k-points, spin-polarised) and 27 s (36 k-points) on 4 vCPUs.", "r²SCAN+rVV10 relaxation, 2 runs (5 atoms): 1.9 min (192 k-points, 5 steps) and 2.5 min (75 k-points, 9 steps) on 4 vCPUs (Intel Xeon).", "r²SCAN+rVV10 single point with band energies, 2 runs (5 atoms, 54 k-points): 6 s (bands at 7 k-points) and 30 s (bands at 40 k-points) on 4 vCPUs.", "r²SCAN+rVV10+SOC single point with band energies (5 atoms, 36 k-points, bands at 11 k-points): 99 s on 4 vCPUs (Intel Xeon).", "Together these used 30 vCPU-minutes."]}}